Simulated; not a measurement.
{"property": "XPS core-level shifts at a defect", "host": "β-Si₃N₄", "formula": "Si3N4", "space_group": "P6_3/m", "defect": "B on a site of Si next to a vacancy of N", "symbol": "B_Si–v_N(0)", "charge": 0, "series": ["Core-level shifts of B in β-Si₃N₄", "Core-level shifts of the host's atoms around a guest on a site of Si next to a vacancy of N in β-Si₃N₄"], "method": "Every value is calculated by DFT, and not measured, in the plane-wave PAW program VASP 6.6.1. The cell has 168 sites, on a lattice from r²SCAN in our DFT code, with one mean-value k-point, a cutoff of 410 eV and the PAW files B_GW, N and Si_GW. The start is the lowest state of this charge in an earlier search of many sites, shapes and spins, in r²SCAN and HSE06. Its relaxation is in the meta-GGA r²SCAN, as a closed shell. That state's bonds, charges and core levels are used to choose at most three atoms, within 5.5 Å of the defect. On that structure, r²SCAN, the screened hybrid HSE06 and the GGA PBEsol give each one's binding energy as the difference of two total energies (ΔSCF), without and with a whole core hole. Its electron leaves the cell, the valence electrons relax, and the atoms and the other core electrons are held. The hole has no spin, and there is no spin–orbit coupling. Such an energy holds a constant of the PAW file, so only its shift is given, from a reference in the same supercell. Our own code aligns each cell with the perfect one by its far atoms' core levels, and takes out the potential of a charged defect's images, as Kumagai and Oba's point charges (Phys. Rev. B 89, 195205) in the crystal's calculated static permittivity. Bader charges are from critic2, with the smooth valence density summed in the whole density's basins, so they can differ from all-electron ones. The warm-ups start from neutral atoms' density, which in a charged cell draws a harmless warning from VASP's mixer (BRMIX).", "definitions": "A positive shift is to a higher binding energy. It's that between two peaks of one sample, with one Fermi level, in the limit of few defects. A defect that moves the Fermi level also moves all the peaks together, which isn't counted. A charged defect's own potential is counted, with no screening by free carriers or by a nearby defect of the other sign. The initial-state part is from the Kohn–Sham core level in the ground state, and the screening part is the rest, which is negative where the electrons screen the hole better than at the reference. The final state is the one that an SCF with a closed shell reached, and there are no satellites, widths or intensities. Few atoms lie beside a dilute defect, so a shift doesn't show that its peak could be seen. A small v is a vacancy.", "lab_check": "This method missed its lab check, whose mark was a mean miss of 25%. On 36 shifts of a host's atom with one or two known bonds changed, r²SCAN's mean miss was 0.63 eV, or 56% of the measured shifts' mean size (59% in HSE06 and 52% in PBEsol). Of the 34 that were measured at 0.3 eV or more, it gave 33 the right sign and 1 almost no shift, but it gave the smaller shift of Si–H in silicon the wrong sign. All are lines of O, C, Si, Ge or As, so no metal's line was checked, and none was measured at a lone defect in a bulk crystal. They are of the same bond at a surface, at an interface or in a film, where its strain, screening and charge differ. Our shift was too large in 13 of the 14 where our defect was charged (mostly O–H), and too small in 15 of the 22 where it was neutral. On 6 shifts between two forms of a guest, mostly in heavily doped or implanted samples, r²SCAN's mean miss was 2.55 eV (89%), with every sign right. Most of that miss is from two shifts in SiO₂ between forms of opposite charge, which it made about 2.5 times too large.", "known_error": "In our tests in r²SCAN, a cell about twice as large moved 35 shifts at 16 charged defects by a mean 0.02 eV (1.5% of their mean size) and at most 0.08, and 12 shifts at 6 neutral ones by a mean 0.04 eV (6%) and at most 0.15, at a deep defect in silicon. A cutoff of 600 eV with harder PAW files for the light elements moved 20 shifts by a mean 0.01 eV (0.7%). Like atoms' core levels in the perfect cells differ by up to 0.04 eV, and mostly by under 0.01, so a shift of under 0.1 eV means little. Searching 61 defects again, with three times the random moves, found a lower state at 7 of their 183 stable charges (4%).", "notes": ["Any electrons in the empty site are counted in its neighbours' Bader charges, and can be shared out unevenly among like atoms, so only their sum is reliable.", "In our test on one pair of gas molecules, the frozen core of this PAW file for B made the B 1s shift 7% larger than all-electron ΔSCF's in PySCF.", "In our tests on a few gas molecules, the frozen core of this PAW file for Si made Si 2p shifts about 10% larger than all-electron ΔSCF's in PySCF with bonds to F or Cl, and about 20% with bonds to O."], "lines": [{"line": "B 1s", "atom": "B1", "which": "the defect's own B", "neighbours_in_r²SCAN": "3 N at 1.47 to 1.50 Å", "Bader_charge_in_r²SCAN_e": 2.22, "against": "the line of B_Si(-1) in the same crystal", "shift_eV": {"r²SCAN": 0.53, "HSE06": 0.59, "PBEsol": 0.42}, "agreement_between_methods": "The three methods agree on the sign. They span 0.17 eV, or 33% of their mean size.", "parts_in_r²SCAN_eV": {"initial_state": 0.51, "screening": 0.02}, "alignment_and_images_included_in_r²SCAN_eV": 0.39, "reference_sites_in_r²SCAN": [{"neighbours": "4 N at 1.60 to 1.62 Å", "Bader_charge_e": 2.23}]}, {"line": "N 1s", "atom": "N2", "which": "the N whose bonds the defect changes most, or one of several such, which is on or near a site of its own, 1.5 Å from the nearest part of the defect", "neighbours_in_r²SCAN": "1 B at 1.47 Å and 2 Si at 1.76 Å", "Bader_charge_in_r²SCAN_e": -2.28, "against": "the line of N on the same kind of site in the perfect crystal", "shift_eV": {"r²SCAN": 0.25, "HSE06": 0.26, "PBEsol": 0.24}, "shift_from_the_mean_line_of_all_its_sites_eV": {"r²SCAN": 0.35, "HSE06": 0.36, "PBEsol": 0.33}, "agreement_between_methods": "The three methods agree on the sign. They span 0.02 eV, or 8% of their mean size.", "parts_in_r²SCAN_eV": {"initial_state": 0.31, "screening": -0.06}, "alignment_and_images_included_in_r²SCAN_eV": -0.11, "reference_sites_in_r²SCAN": [{"is_this_atom's": true, "share": 0.75, "neighbours": "3 Si at 1.73 to 1.74 Å", "Bader_charge_e": -2.31, "shift_from_the_mean_eV": 0.1}, {"share": 0.25, "neighbours": "3 Si at 1.73 Å", "Bader_charge_e": -2.31, "shift_from_the_mean_eV": -0.3}]}, {"line": "Si 2p", "atom": "Si6", "which": "the Si whose bonds the defect changes most, or one of several such, which is on or near a site of its own, 1.6 Å from the nearest part of the defect", "neighbours_in_r²SCAN": "3 N at 1.75 to 1.76 Å", "Bader_charge_in_r²SCAN_e": 2.29, "against": "the line of Si in the perfect crystal", "shift_eV": {"r²SCAN": -0.38, "HSE06": -0.32, "PBEsol": -0.31}, "agreement_between_methods": "The three methods agree on the sign. They span 0.07 eV, or 21% of their mean size.", "parts_in_r²SCAN_eV": {"initial_state": 0.11, "screening": -0.49}, "alignment_and_images_included_in_r²SCAN_eV": -0.11, "reference_sites_in_r²SCAN": [{"neighbours": "4 N at 1.73 to 1.74 Å", "Bader_charge_e": 3.08}]}], "structure_in_r²SCAN": {"shape": "One B lies 0.64 Å from a 4-fold site of Si, with 3 N at 1.47 to 1.50 Å. A 3-fold site of N is empty, 2.37 Å from the B. The empty site of N is of kind 2 of 2, which has 3 Si at 1.73 Å in the perfect crystal.", "largest_force_eV_per_Å": 0.02, "triplet_above_the_closed_shell_at_this_structure_and_k_point_eV": 3.97, "nearest_and_most_shifted_atoms": {"columns": "atom, x, y and z (Å from the defect's middle), Bader charge (e), and initial-state shift (eV; B 1s, N 1s and Si 2p) from its own site in the perfect crystal, or for one of the defect's own atoms from its reference", "rows": ["B1 -0.096 -1.180 0.000 +2.22 +0.51", "N2 1.366 -1.289 -0.001 -2.28 +0.31", "N3 -0.820 -1.160 1.315 -2.28 +0.15", "N4 -0.820 -1.160 -1.315 -2.28 +0.15", "Si5 -1.080 2.195 0.000 +2.29 +0.15", "Si6 1.507 1.873 -0.001 +2.29 +0.11", "N7 -2.558 1.193 -0.002 -2.29 +0.13", "N8 2.436 1.384 1.417 -2.30 +0.05", "N9 2.435 1.384 -1.420 -2.30 +0.05", "Si10 -2.311 -2.070 1.425 +3.08 -0.06", "Si11 -2.312 -2.070 -1.426 +3.08 -0.07", "N12 -1.267 3.171 1.453 -2.31 -0.05", "N13 -1.267 3.171 -1.453 -2.31 -0.04", "N14 0.076 1.157 2.817 -2.31 +0.13", "N15 0.076 1.157 -2.816 -2.31 +0.13", "N16 1.530 3.621 -0.004 -2.31 -0.15", "N17 -2.347 -3.043 0.000 -2.32 -0.16"]}, "references": {"B_Si(-1)": "One B lies on a 4-fold site of Si, with 4 N at 1.60 to 1.62 Å."}, "primitive_cell_Å": ["0.0000 0.0000 -2.9061", "3.8027 -6.5865 0.0000", "-7.6055 0.0000 0.0000"], "supercell_matrix": [[0, 2, 1], [0, 1, -1], [-4, -1, 0]], "nearest_image_Å": 13.2}, "run_times": ["r²SCAN relaxation in VASP, with core levels and a triplet's single point, 2 runs (167 to 168 atoms): 603 to 625 s each on 16 vCPUs (AMD EPYC, Intel Xeon).", "r²SCAN relaxation of the perfect cell in VASP, with core levels and Bader charges (168 atoms): 447 s on 16 vCPUs (AMD EPYC).", "r²SCAN single point in VASP, and its Bader charges in critic2, 3 runs (167 to 168 atoms): 252 to 267 s each on 16 vCPUs (AMD EPYC).", "r²SCAN single points without a core hole and with each, in VASP, from a semilocal warm-up, 4 runs (167 to 168 atoms): 382 to 1,091 s each on 16 vCPUs (AMD EPYC, Intel Xeon).", "HSE06 single point without a core hole, in VASP, from a semilocal warm-up, 3 runs (167 to 168 atoms): 684 to 841 s each on 16 vCPUs (AMD EPYC, Intel Xeon).", "HSE06 single point with a core hole, in VASP, from a semilocal warm-up, 7 runs (167 to 168 atoms): 628 to 1,058 s each on 16 vCPUs (AMD EPYC, Intel Xeon).", "PBEsol single points without a core hole and with each, in VASP, from a semilocal warm-up, 4 runs (167 to 168 atoms): 148 to 440 s each on 16 vCPUs (AMD EPYC, Intel Xeon).", "PBEsol single point without a core hole, in VASP, from a semilocal warm-up (168 atoms): 168 s on 16 vCPUs (AMD EPYC)."]}